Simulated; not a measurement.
{"material": "amorphous Si₅₃C₄₇ at 2.259 g/cm³", "nominal_atomic_percent": {"C": 47.0, "Si": 53.0}, "how_its_cells_were_made": "Learned potentials (NEPs) cooled 6 melts of about 100 atoms (starting temperature 3200 to 3600 K) at 29 to 500 K/ps, at the stated density. Of several coolings of each, the amorphous one of lowest energy was annealed by the learned potential PET-MAD. The amorphous ones were 6 from the NEP fitted to PBEsol. VASP, in r²SCAN+rVV10 without spin, then relaxed each glass's atoms at 0 K. Springs hindered gas molecules from forming while it was hot. The density is an input. So fast a quench leaves far more dangling bonds than a real film has, and the composition may really crystallise or unmix.", "cells": 5, "density": {"method": "It's an input.", "g_per_cm3": 2.26}, "pressure": {"method": "The static pressure at that density, in r²SCAN+rVV10 by our DFT code.", "known_error": "It was within 1.5 GPa of VASP's in 19 films. It depends on the quench, and isn't a prediction of a deposited film's stress.", "gpa": -9.6}, "thermal_conductivity": {"method": "Calculated by the harmonic theory of Allen and Feldman, in r²SCAN+rVV10 without spin, by our plane-wave PAW DFT code. That relaxed each cell's atoms again at its volume, to 0.003 eV/Å, and found its force constants by perturbation theory, at 500 eV and the k-point (¼, ¼, ¼). They were interpolated to 4×4×4 wavevectors. The long-ranged forces of the Born charges are left out in every cell, where the filled and empty levels at that k-point, which may be a defect's, lie within 0.5 eV, and the levels there are smeared by 0.05 eV. A mode's diffusivity sums its couplings to the others by the heat flux, and we gave that sum's delta function a Gaussian's standard deviation of 1.5 to 1.6 meV, which is four spacings of the lower half of the modes. The modes have Bose–Einstein statistics, and the structure is frozen at every temperature. Anharmonicity, the long free paths of sound waves, any electrons' heat and a film's interfaces are left out.", "known_error": "It failed its check, and can read far too low. For 17 films of silicon nitride, silicon and carbon at room temperature, it gave a median 0.7 of the measured value, and 0.4 to 1.0 for eight in ten. It told them apart no better than one constant does. Hydrogenated silicon came out at a third of the measured value, and a bulk diamond-like carbon at under a tenth. Three carbon films read 0.8 to 1.5 at room temperature, and 0.4 to 0.9 at 100 K.", "numerical_tests": "In tests on ten networks' cells, more k-points moved the value at 300 K by 1% or less, and the Born charges' forces by up to 3%. Twice the atoms raised silicon's by 11%. VASP's force constants, with our own sum, agreed within about 1% in one cell.", "cautions": ["Some of these results are doubtful; see the notes after them."], "at_300_k_w_per_m_k": 0.946, "its_standard_error_over_the_cells": 0.02, "by_cell_at_300_k_w_per_m_k": {"1": 0.886, "2": 0.973, "3": 0.965, "4": 0.988, "5": 0.917}, "thermal_diffusivity_at_300_k_mm2_per_s": 0.538, "by_temperature_w_per_m_k": {"100 K": 0.419, "150 K": 0.638, "200 K": 0.784, "250 K": 0.881, "300 K": 0.946, "400 K": 1.02, "500 K": 1.06, "600 K": 1.09}, "notes_on_the_results": {"cautions": ["In every cell, halving or doubling the Gaussian changes the value at 100 K by 16 to 20%."]}}, "minimum_thermal_conductivity": {"method": "Cahill and Pohl's formula, for comparison, with the speeds of sound from Voigt's averages of VASP's r²SCAN+rVV10 elastic constants. For those a learned potential proposed how the ions follow a strain.", "known_error": "For 17 films, the value at 300 K was a median 0.75 of the measured one, and 0.55 to 1.5 for eight in ten. It told them apart no better than one constant does.", "longitudinal_and_transverse_speeds_km_per_s": [8.76, 5.65], "at_300_k_w_per_m_k": 1.4, "at_high_temperature_w_per_m_k": 1.8}, "thermodynamics": {"method": "Our harmonic sums over the same r²SCAN+rVV10 modes of our DFT code, at constant volume.", "known_error": "They weren't checked against measurements. They leave out anharmonicity, expansion, the glass transition and the configurational entropy.", "heat_capacity_j_per_g_k": {"100 K": 0.202, "150 K": 0.383, "200 K": 0.544, "250 K": 0.676, "300 K": 0.779, "400 K": 0.922, "500 K": 1.01, "600 K": 1.06}, "vibrational_entropy_at_300_k_j_per_k_and_mole_of_atoms": 12.5, "zero_point_energy_mev_per_atom": 91.9}, "vibrations": {"method": "Our sums over the same harmonic r²SCAN+rVV10 modes and Allen–Feldman diffusivities of our DFT code, with the cells pooled. A participation ratio is 1 where all atoms share a mode's energy equally.", "known_error": "They weren't checked against measurements. In four cells of various glasses, VASP's wavenumbers agreed within about 5 cm⁻¹ (root mean square). So small a cell describes the lowest band poorly, and overstates a localised mode's participation ratio.", "columns": ["per cent of the modes", "their mean diffusivity in mm²/s", "per cent of the conductivity at 300 K", "their mean participation ratio at Γ"], "by_wavenumber_per_cm": {"0 to 100": [1.2, 2.883, 10.3, 0.06], "100 to 200": [8.3, 1.045, 23.9, 0.32], "200 to 300": [16.1, 0.674, 27.8, 0.43], "300 to 400": [16.5, 0.555, 21.2, 0.42], "400 to 500": [12.5, 0.4, 10.1, 0.4], "500 to 600": [11.7, 0.187, 3.7, 0.29], "600 to 700": [11.7, 0.104, 1.7, 0.17], "700 to 800": [10.0, 0.085, 0.9, 0.14], "800 to 900": [7.2, 0.054, 0.3, 0.09], "900 to 1000": [3.0, 0.023, 0.0, 0.05], "1000 to 1100": [1.1, 0.021, 0.0, 0.04], "1100 to 1200": [0.3, 0.002, 0.0, 0.02], "1200 to 1300": [0.1, 0.0, 0.0, 0.02], "1300 to 1400": [0.1, 0.0, 0.0, 0.02], "1400 to 1500": [0.1, 0.0, 0.0, 0.02], "1800 to 1900": [0.1, 0.0, 0.0, 0.02]}}, "notes_on_the_results": {"remarks": ["At this density 1 of the 6 melts ended with a large hole, or with no network that runs through the cell in all three directions, and is left out.", "The cells that count have small voids, as 4% of their volume lies over 2.5 Å from any atom."]}, "run_times": ["r²SCAN+rVV10 relaxation, perturbation theory and Allen–Feldman sums in our DFT code, 5 runs (100 atoms): 569 to 582 s each on 16 vCPUs (AMD EPYC)."]}